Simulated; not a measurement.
{"formula": "Ag2MnGeTe4", "space_group": "I-42m", "property": "electric field gradients and quadrupole couplings", "method": {"name": "r²SCAN+rVV10", "program": "dft", "known_error": "In our tests on 74 crystals, none a known magnet or with a U, 83 quadrupole couplings lay typically 10% from the measured ones, but small ones can be far off, and in four salts with nearly degenerate d orbitals Fe's Mössbauer splittings were mostly 1.6 to 3 times too large."}, "notes": ["The gradients are for atoms at rest. Vzz is the tensor's principal value of largest size. A coupling is the size of eQVzz/h, for the isotope's tabulated quadrupole moment Q (Stone, IAEA, INDC(NDS)-0833, 2021).", "Spin–orbit coupling is left out, which can move the gradients at and beside Te. In our tests it moved some heavy elements' by next to nothing, and Bi's in Bi₂Se₃ by over half.", "The gradients are those of the magnetic state, whose order, uneven filling of the orbitals or slight distortion can give a site a gradient or an asymmetry that the structure's symmetry forbids. Where it makes a site's atoms differ, the largest is given. An NQR line leaves out the hyperfine field of that order, which would split it.", "The remaining notes are on the crystal's structure and ground state.", "The ground state's band edges weren't searched for again with spin–orbit coupling, so its gap with that may be too wide. The ground state's two gaps alone don't show whether spin–orbit coupling has inverted the bands.", "r²SCAN+rVV10 can choose the wrong magnetic order, or give one to a crystal that really has none."], "caution": "The crystal's structure or ground state is in some doubt; see the notes after the results.", "structure": {"cell": {"a": 6.229, "c": 12.689}, "sites": [["Ag", "4d", 0, 0.5, 0.25], ["Mn", "2a", 0, 0, 0], ["Ge", "2b", 0, 0, 0.5], ["Te", "8i", 0.241, 0.241, 0.3794]], "relaxed_in": "r²SCAN+rVV10", "starting_structure": "a calculated one from the Materials Project"}, "values": {"sites": {"Ag": {"Vzz_1e21_V_per_m2": -2.57, "asymmetry": 0.02}, "Mn": {"Vzz_1e21_V_per_m2": 2.66, "asymmetry": 0.01, "Vzz_axis": "along c", "isotope": "55Mn", "quadrupole_coupling_size_MHz": 21.2, "highest_NQR_line_MHz": 6.36}, "Ge": {"Vzz_1e21_V_per_m2": 0.71, "asymmetry": 0.14, "isotope": "73Ge", "quadrupole_coupling_size_MHz": 3.36, "highest_NQR_line_MHz": 0.559}, "Te": {"Vzz_1e21_V_per_m2": 48.4, "asymmetry": 0.16}}}, "ground_state": {"method": "r²SCAN+rVV10", "program": "dft", "energy_above_hull_meV_per_atom": 39, "magnetic_order": "antiferromagnetic"}, "notes_on_the_results": {"notes": ["By Löwdin's projections, Mn's d orbitals hold 5.36 electrons, and dxy + dx²−y² − (dxz + dyz)/2 − dz² is +0.06, with z along the axis of Vzz. These counts move charge from anions to cations, so they compare only between sites with like neighbours, and to about 0.03 electron. A positive imbalance makes Vzz more positive, but uneven p orbitals, which aren't counted, often outweigh it.", "The remaining notes are on the crystal's structure and ground state.", "Calculated moments can open a gap as narrow as this crystal's in one that is really a metal, as r²SCAN's do in TaSe₂, though a real gap may also be wider."]}, "run_times": {"this_property": ["r²SCAN+rVV10 single point with electric field gradients (16 atoms, 256 k-points, spin-polarised): 2.0 min on 16 vCPUs (AMD EPYC).", "r²SCAN+rVV10 single point (16 atoms, 256 k-points, spin-polarised): 2.4 min on 16 vCPUs (AMD EPYC).", "Together these used 69 vCPU-minutes."]}}